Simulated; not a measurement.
{"material": "amorphous Ga₅₂In₃₉Zn₉ oxide", "family": "amorphous oxide semiconductors", "design": {"base": "Ga", "second": "Zn", "second_percent": 9, "third": "In", "third_percent": 39, "fourth": null, "fourth_percent": 0}, "nominal_atomic_percent": {"Ga": 21.18, "In": 15.89, "O": 59.27, "Zn": 3.67}, "method": "One cell of this glass, which learned potentials quenched from the melt and DFT then relaxed. One cell's values scatter about the glass's. Springs kept the hot anions from pairing. So fast a quench leaves more disorder than a real glass has, and the composition may really crystallise or unmix. VASP then calculated the cells in r²SCAN+rVV10 at one k-point, without spin. A cell counts as relaxed if no force is over 0.15 eV/Å. A learned potential proposes how the ions follow a strain or a field, and directions in which it slides are pinned. That can leave one cell's modulus a fifth too high. The moduli are Voigt's averages, an upper bound. Neighbours are counted within 1.32 times the cation's usual distance to its three nearest anions, and their means are over the cations. The mean bond length averages each kind of bond's median. The formation energy is from the elements' crystals and molecules, whose runs had their own cutoff and k-meshes, with no correction. The electrons' responses are plain r²SCAN's. ε∞ is from our DFT code, by perturbation theory on a 3×3×3 mesh, with the cells as VASP had relaxed them. The ions' part of κ is VASP's, with Born charges from a finite field at one k-point. The spectrum is VASP's, of independent electrons on a 3×3×3 mesh, with the empty bands raised by HSE06's shift. Tauc's line is fitted where α is 30,000 to 200,000 per cm, and no gap is given where it ends well below the cells' lowest transitions. The index is at 633 nm, from our DFT code's ε∞, with that spectrum's dispersion.", "check_against_measurements": {"summary": "Against measurements on dense films and bulk glasses of oxides and oxynitrides, this method's mean error, and its root-mean-square error in a change, were: density 1% low and 5% (45 cases); Young's modulus 18% low and 21% (29 cases); index 1% high and 3% (34 cases); dielectric constant κ 3% low and 37% (76 cases); Tauc gap 13% low and 23% (31 cases, and 1 with no value). Over amorphous materials of all sorts, they were 1% high and 2% for 50 bond lengths, and 1% high and 13% for 53 coordination numbers. No formation energy or thermal conductivity was compared. Those cases had ε∞ from VASP's finite field at one k-point, so the index and κ with our DFT code's ε∞ haven't been compared with measurements.", "properties": {"density": {"bar": "met", "least_change_taken_as_resolved": "12%"}, "Young's modulus": {"bar": "missed, with an error in a change of 21% (23% among films), against a bar of 11% and 64% for predicting no change", "least_change_taken_as_resolved": "26%"}, "refractive index": {"bar": "missed, with an error in a change of 4.1% among films, against a bar of 3.5% and 19% for predicting no change", "least_change_taken_as_resolved": "7%"}, "dielectric constant κ": {"bar": "missed, with an error in a change of 37% (45% among films), against a bar of 15% and 90% for predicting no change", "least_change_taken_as_resolved": "57%"}, "mean bond length": {"bar": "missed, with an error in a change of 2.7% among films, against a bar of 2% and 22% for predicting no change", "least_change_taken_as_resolved": "4%"}, "mean coordination number": {"bar": "missed, with an error in a change of 13% (15% among films), against a bar of 10% and 69% for predicting no change", "least_change_taken_as_resolved": "17%"}}}, "atoms_in_the_cell": {"Ga": 22, "In": 16, "O": 61, "Zn": 4}, "density_g_per_cm3": 5.855, "youngs_modulus_gpa": 104.719, "mean_coordination": 4.81, "mean_bond_length_angstrom": 2.012, "formation_energy_ev_per_atom": -1.877, "static_dielectric_constant": 12.814, "refractive_index": 2.033, "bulk_modulus_gpa": 100.332, "shear_modulus_gpa": 39.485, "electronic_dielectric_constant": 3.955, "hse06_gap_between_levels_at_gamma_ev": 2.738, "failures": [], "structure_from_the_learned_potential": {"cubic_cell_side_angstrom": 10.962, "positions_angstrom": {"Ga": [[6.933, 4.376, 6.639], [5.715, 2.19, 7.888], [10.181, 5.145, 0.205], [6.068, 7.079, 8.414], [3.706, 3.401, 2.954], [9.333, 0.683, 1.085], [8.395, 9.225, 3.159], [1.693, 10.549, 9.803], [3.361, 10.609, 1.373], [0.541, 3.74, 3.951], [2.294, 4.679, 0.583], [6.613, 5.231, 0.404], [2.785, 8.422, 7.295], [1.234, 6.138, 5.896], [6.023, 5.186, 3.454], [9.75, 0.82, 8.467], [5.083, 9.25, 5.224], [1.348, 5.468, 8.686], [0.931, 6.679, 2.664], [2.925, 0.102, 4.775], [5.292, 1.695, 5.13], [0.047, 1.268, 5.363]], "In": [[7.764, 9.807, 9.71], [8.539, 2.806, 3.701], [7.937, 10.937, 6.02], [10.469, 8.476, 0.793], [5.202, 8.082, 2.269], [10.105, 3.615, 7.183], [9.819, 7.297, 8.304], [0.1, 9.019, 4.918], [2.7, 7.632, 10.505], [2.662, 3.108, 6.969], [4.451, 2.008, 10.721], [4.471, 6.089, 5.765], [6.282, 0.686, 2.655], [7.969, 7.374, 5.694], [7.864, 2.775, 10.131], [4.887, 10.307, 8.151]], "O": [[8.501, 7.45, 3.654], [5.576, 5.392, 7.557], [2.405, 0.053, 2.903], [9.892, 7.998, 6.332], [0.06, 1.18, 0.727], [0.726, 3.056, 5.738], [6.027, 3.521, 10.816], [8.637, 10.418, 7.924], [10.806, 6.048, 9.707], [7.824, 6.809, 7.736], [9.99, 4.226, 3.11], [2.189, 6.364, 1.367], [6.036, 6.254, 1.866], [8.41, 4.708, 0.032], [3.364, 1.738, 5.582], [5.512, 3.205, 6.19], [10.509, 1.765, 3.691], [3.802, 8.818, 0.968], [1.745, 7.889, 5.799], [3.03, 9.608, 8.857], [5.686, 0.916, 9.345], [9.257, 10.123, 4.516], [0.618, 3.954, 0.384], [9.186, 9.859, 1.588], [10.291, 6.47, 1.526], [7.241, 3.177, 8.172], [2.723, 5.206, 6.558], [6.815, 9.126, 5.778], [0.006, 5.609, 7.166], [1.828, 7.332, 8.517], [4.246, 4.959, 3.833], [1.235, 3.576, 8.469], [7.445, 4.357, 2.77], [1.144, 10.793, 5.405], [8.026, 1.657, 1.878], [4.615, 7.768, 4.244], [9.683, 1.412, 6.616], [3.617, 3.542, 1.066], [6.542, 5.811, 5.164], [5.716, 6.235, 10.077], [8.565, 0.685, 10.298], [6.078, 8.88, 9.106], [9.735, 2.67, 9.072], [1.933, 3.006, 3.046], [7.234, 1.335, 4.549], [1.057, 5.605, 4.147], [4.086, 2.927, 8.634], [8.588, 4.082, 5.821], [0.463, 8.405, 2.937], [2.683, 0.689, 10.9], [5.886, 0.641, 6.757], [4.973, 0.501, 1.131], [2.878, 5.452, 9.926], [3.612, 9.881, 6.255], [4.817, 10.839, 4.234], [4.567, 7.719, 7.212], [5.151, 2.401, 3.364], [6.672, 9.528, 2.602], [1.226, 9.112, 10.873], [9.261, 8.409, 10.023], [0.572, 0.641, 8.872]], "Zn": [[0.533, 2.396, 10.086], [4.664, 4.752, 9.202], [8.883, 5.749, 2.904], [1.054, 1.365, 2.333]]}}, "structure_relaxed_by_dft": {"cubic_cell_side_angstrom": 10.933, "positions_angstrom": {"Ga": [[6.92, 4.385, 6.618], [5.716, 2.192, 7.864], [10.164, 5.114, 0.224], [6.05, 7.059, 8.395], [3.693, 3.382, 2.955], [9.315, 0.684, 1.073], [8.37, 9.201, 3.16], [1.68, 10.526, 9.781], [3.344, 10.579, 1.362], [0.531, 3.729, 3.937], [2.303, 4.673, 0.581], [6.591, 5.235, 0.411], [2.77, 8.415, 7.277], [1.206, 6.131, 5.887], [5.995, 5.164, 3.452], [9.716, 0.815, 8.461], [5.066, 9.222, 5.225], [1.357, 5.442, 8.653], [0.938, 6.674, 2.659], [2.911, 0.104, 4.759], [5.289, 1.688, 5.109], [0.018, 1.253, 5.347]], "In": [[7.745, 9.775, 9.696], [8.511, 2.8, 3.676], [7.92, 10.908, 6.018], [10.444, 8.454, 0.804], [5.165, 8.065, 2.279], [10.053, 3.602, 7.17], [9.808, 7.275, 8.299], [0.104, 8.996, 4.907], [2.711, 7.621, 10.458], [2.651, 3.09, 6.946], [4.441, 2.002, 10.686], [4.435, 6.071, 5.759], [6.276, 0.686, 2.636], [7.962, 7.347, 5.692], [7.845, 2.77, 10.119], [4.88, 10.289, 8.141]], "O": [[8.496, 7.427, 3.657], [5.543, 5.372, 7.552], [2.386, 0.038, 2.896], [9.888, 7.963, 6.321], [0.079, 1.146, 0.695], [0.708, 3.04, 5.726], [5.992, 3.536, 10.748], [8.634, 10.345, 7.904], [10.793, 6.024, 9.697], [7.813, 6.759, 7.727], [9.963, 4.209, 3.058], [2.198, 6.364, 1.356], [6.008, 6.248, 1.879], [8.384, 4.699, 0.036], [3.352, 1.755, 5.538], [5.497, 3.207, 6.17], [10.463, 1.739, 3.661], [3.799, 8.797, 0.948], [1.76, 7.873, 5.76], [3.039, 9.578, 8.861], [5.713, 0.91, 9.335], [9.242, 10.104, 4.517], [0.633, 3.922, 0.403], [9.141, 9.836, 1.576], [10.267, 6.454, 1.533], [7.255, 3.178, 8.141], [2.694, 5.193, 6.573], [6.807, 9.096, 5.765], [10.917, 5.579, 7.154], [1.792, 7.33, 8.485], [4.209, 4.946, 3.846], [1.247, 3.547, 8.453], [7.414, 4.337, 2.751], [1.137, 10.762, 5.416], [7.994, 1.69, 1.82], [4.564, 7.748, 4.244], [9.621, 1.418, 6.604], [3.629, 3.532, 1.064], [6.516, 5.809, 5.158], [5.682, 6.258, 10.073], [8.56, 0.682, 10.247], [6.067, 8.859, 9.073], [9.719, 2.679, 9.067], [1.924, 2.98, 3.04], [7.23, 1.321, 4.524], [1.048, 5.586, 4.138], [4.069, 2.885, 8.608], [8.568, 4.076, 5.772], [0.471, 8.408, 2.926], [2.671, 0.718, 10.868], [5.882, 0.638, 6.739], [4.962, 0.498, 1.119], [2.886, 5.444, 9.888], [3.598, 9.883, 6.259], [4.806, 10.813, 4.216], [4.555, 7.708, 7.186], [5.167, 2.41, 3.342], [6.644, 9.499, 2.604], [1.226, 9.088, 10.852], [9.238, 8.378, 10.012], [0.586, 0.631, 8.799]], "Zn": [[0.565, 2.388, 10.049], [4.66, 4.724, 9.202], [8.847, 5.735, 2.886], [1.046, 1.356, 2.314]]}}, "run_times": ["r²SCAN response to a field in our DFT code, 4 runs (98 to 103 atoms): 24 to 29 s each on one H100."]}